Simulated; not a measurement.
{"formula": "V3Cr7", "space_group": "C2/m", "property": "orbital make-up of the electronic states", "method": {"name": "r²SCAN, with Löwdin's projections of the states", "program": "our DFT code", "known_error": "In our tests on 61 crystals, our DFT code and VASP agreed within 0.05 eV on a centre and 1 point on a share nine times in ten, but another choice of orbitals often changes a share by 10 to 60% of itself, and typically moves a centre by 0.1 eV, or by 0.3 for an early metal's d and 0.7 for a metal's p."}, "notes": ["Our DFT code projects the states on free atoms' orbitals, made orthogonal by Löwdin's method, and our own script averages over energy, so counts and shares are approximate.", "A shell's centre is the mean energy of the middle 80% of its filled states, over all its element's atoms, and its marks are the means around their 10% and 90% points. Its count includes its share of the bonds, so a formally empty shell has one too.", "Energies are from the Fermi level, and states are counted down to −17 eV. A shell may have gaps between its marks, so its centre is a mean and needn't be a level. Weight in a distant band can pull a mark far out, and the centre too.", "Densities of states are of both spins, and are converged to about 5%, except beside narrow peaks and in dips. Those at the Fermi level are averaged over about 0.1 eV, so beside a steep edge they take in its tail.", "The rest of the states lies in shells that aren't named, such as most elements' outer s, or in no orbital, as between the atoms. Most metals' empty p shells aren't projected on, so their neighbours' counts and shares take in part of that weight.", "The remaining notes are on the crystal's structure and ground state.", "r²SCAN puts the magnetic metals Cr, Fe and Co too low in energy beside many of their compounds, so one that has been made can seem unstable, most of all where that element is among its competing phases.", "r²SCAN can give a metal moments that are too large, or that the real one lacks, and can choose the wrong order."], "values": {"filled_shells": {"V 3d": {"electrons_per_atom": 3.9, "centre_eV": -1.5, "lower_mark_eV": -3.2, "upper_mark_eV": -0.3}, "Cr 3d": {"electrons_per_atom": 5.1, "centre_eV": -1.81, "lower_mark_eV": -3.2, "upper_mark_eV": -0.6}}, "states_at_the_fermi_level_per_eV_per_atom": 0.66, "mean_states_per_eV_per_atom_in_ranges_from_the_fermi_level": {"−1.5 to 0 eV": 1.56, "−0.3 to 0 eV": 0.89, "0 to 0.3 eV": 0.5, "0 to 1.5 eV": 0.34}, "shares_at_the_fermi_level_percent": {"V 3d": 44, "Cr 3d": 37, "the rest": 19}, "states_at_the_fermi_level_per_eV_per_atom_of_its_element": {"V 3d": 0.97, "Cr 3d": 0.35}}, "structure": {"cell": {"a": 12.507, "b": 4.186, "c": 5.095, "beta": 105.45}, "sites": [["V", "2a", 0, 0, 0], ["V", "4i", 0.199, 0, 0.8066], ["Cr", "2c", 0, 0, 0.5], ["Cr", "4i", 0.1998, 0, 0.3015], ["Cr", "4i", 0.3993, 0, 0.5989], ["Cr", "4i", 0.4006, 0, 0.1009]], "relaxed_in": "r²SCAN", "starting_structure": "a calculated one from the Alexandria database"}, "ground_state": {"method": "r²SCAN", "program": "our DFT code", "energy_above_hull_meV_per_atom": 30, "magnetic_order": "ferrimagnetic"}, "notes_on_the_results": {"notes": ["Within 1.5 eV of the Fermi level the density of states, per eV and atom and averaged over about 0.1 eV, is highest (2.05) at −1.05 eV. It stays above half of that from −2.43 to −0.23 eV, which reaches beyond those 1.5 eV. Within 1.5 eV of the Fermi level it is lowest (0.16) at +0.90 eV."]}, "run_times": {"this_property": ["Our DFT code, r²SCAN single point with density of states (10 atoms, 567 k-points, 4,046-point k-mesh for the density of states, spin-polarised): 2.0 min on 16 vCPUs (AMD EPYC)."]}}